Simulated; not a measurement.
{"formula": "Al2W3O12", "space_group": "Pbcn", "property": "relaxed structure and ground state", "method": {"name": "LDA", "program": "dft", "in_general": "The crystal is relaxed with density functional theory in a plane-wave PAW code, using LDA, the local density approximation, with spin. DFT starts from a learned potential's guess (PET-MAD or PET-OMat) where that lies near the starting structure, and from the starting structure too where the guess goes far. A few collinear magnetic orders are tried wherever a moment survives, and the relaxation keeps the starting symmetry unless such an order lowers it. All this is at 0 K, for perfectly ordered crystals, without zero-point energy, spin–orbit coupling, a Hubbard U or long-range dispersion forces.", "caveats": ["Its PAW files were made for PBE, and in tests two programs' LDA formation energies typically differed by 0.01 eV per atom, and by 0.02 in oxides."]}, "structure": {"cell": {"a": 12.467, "b": 8.996, "c": 9.082}, "sites": [["Al", "8d", 0.1197, 0.2503, 0.0353], ["W", "4c", 0, 0.5226, 0.25], ["W", "8d", 0.1448, 0.1013, 0.3781], ["O", "8d", 0.0198, 0.181, 0.4227], ["O", "8d", 0.0618, 0.3664, 0.8855], ["O", "8d", 0.0985, 0.4076, 0.1684], ["O", "8d", 0.1386, 0.0928, 0.9057], ["O", "8d", 0.1725, 0.1344, 0.19], ["O", "8d", 0.245, 0.1801, 0.491]], "relaxed_in": "LDA", "starting_structure": "a calculated one from the Materials Project", "before_relaxation": {"space_group": "Pbcn", "cell": {"a": 12.608, "b": 9.087, "c": 9.165}, "sites": [["Al", "8d", 0.1197, 0.2502, 0.035], ["W", "4c", 0, 0.524, 0.25], ["W", "8d", 0.1449, 0.1025, 0.3806], ["O", "8d", 0.02, 0.1808, 0.4262], ["O", "8d", 0.0644, 0.365, 0.8827], ["O", "8d", 0.0966, 0.4091, 0.1653], ["O", "8d", 0.14, 0.0914, 0.9075], ["O", "8d", 0.1708, 0.1366, 0.1924], ["O", "8d", 0.2445, 0.1818, 0.4933]]}}, "values": {"volume_Å3_per_atom": 14.98, "density_g_per_cm3": 5.2, "formation_energy_eV_per_atom": -2.669, "band_gap_eV": 4.56, "least_direct_gap_eV": 4.61, "magnetic_order": "none"}, "notes_on_the_results": {"notes": ["Relaxed Al₂W₃O₁₂: space group Pbcn, 68 atoms in the primitive cell, 14.98 Å³ per atom, 5.20 g/cm³", "Neighbours: Al has 6 O at 1.84 to 1.89 Å [AlO₆ octahedron]. W1 and W2 have 4 O at 1.76 to 1.77 Å [WO₄ tetrahedron]. O1, O2, O3, O4, O5 and O6 have 1 W at 1.76 to 1.77 Å and 1 Al at 1.84 to 1.89 Å (W–O–Al 139 to 177°). The shortest Al–W distance is 3.40 Å.", "Formation energy: −2.669 eV per atom, from fcc Al (space group Fm-3m), bcc W (space group Im-3m) and O₂ molecules.", "Magnetism: no moments survive from a start with parallel spins.", "Band gap (LDA): 4.56 eV, indirect, from Γ to a point near k = (0, 0.42, 0). At their nearest, the two edges' k-points lie 0.29 Å⁻¹ apart. The least direct gap is 4.61 eV, at a point near k = (0, 0.17, 0). Here k is in the reciprocal axes of the conventional cell."]}, "run_times": {"this_calculation": ["The learned potential PET-MAD, first guess at the structure, which DFT may not use (68 atoms): 32 s on 4 vCPUs (AMD EPYC).", "LDA single point, 2 runs (68 atoms): 15 s (36 k-points) and 17 s (18 k-points, spin-polarised) on 16 vCPUs (AMD EPYC).", "LDA relaxation (68 atoms, 18 k-points, 5 steps): 16 s on 16 vCPUs (AMD EPYC).", "LDA single point with band energies, 3 runs (68 atoms, 12 k-points): from 15 s (bands at 7 k-points) to 35 s (bands at 48 k-points) on 16 vCPUs (AMD EPYC), summing to 71 s.", "Together these used 34 vCPU-minutes."]}}